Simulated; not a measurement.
{"formula": "LiCaHg", "space_group": "Cmcm", "property": "Bader charges", "method": {"name": "r²SCAN, with Bader's analysis of the density", "program": "our DFT code", "known_error": "In our tests on over 100 crystals, our DFT code's and VASP's mean charges of an element differed by 0.01 e in the median, and by about 0.3 e at most, in perchlorates, where our DFT code's match a calculation with all the electrons."}, "notes": ["A Bader charge is not an oxidation state: in a salt it's usually smaller, and in an alloy it also counts how the atoms share the space.", "Our own script averages the atoms' charges, and gives any maximum of the density on a bond between two like atoms of a non-metal or metalloid to those atoms.", "Electrons between the atoms, as in an electride, count as an atom's unless the density has a maximum there.", "The values leave out spin–orbit coupling."], "structure": {"cell": {"a": 4.488, "b": 11.057, "c": 5.965}, "sites": [["Li", "4a", 0, 0, 0], ["Ca", "4c", 0, 0.2991, 0.25], ["Hg", "4c", 0, 0.5913, 0.25]], "relaxed_in": "r²SCAN", "starting_structure": "a calculated one from the Open Quantum Materials Database"}, "values": {"mean_charges_e": {"Li": 0.85, "Ca": 1.33, "Hg": -2.18}, "mean_basin_volumes_Å3": {"Li": 4.1, "Ca": 16.9, "Hg": 53.0}}, "ground_state": {"method": "r²SCAN", "program": "our DFT code", "energy_above_hull_meV_per_atom": 0, "magnetic_order": "none"}, "run_times": {"this_property": ["Our DFT code, r²SCAN single point with Bader charges (6 atoms, 672 k-points): 10 s on 4 vCPUs (AMD EPYC)."]}}